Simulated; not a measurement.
{"formula": "SrGa6", "space_group": "P4/mmm", "property": "orbital make-up of the electronic states", "method": {"name": "r²SCAN, with Löwdin's projections of the states", "program": "our DFT code", "known_error": "In our tests on 61 crystals, our DFT code and VASP agreed within 0.05 eV on a centre and 1 point on a share nine times in ten, but another choice of orbitals often changes a share by 10 to 60% of itself, and typically moves a centre by 0.1 eV, or by 0.3 for an early metal's d and 0.7 for a metal's p."}, "notes": ["Our DFT code projects the states on free atoms' orbitals, made orthogonal by Löwdin's method, and our own script averages over energy, so counts and shares are approximate.", "A shell's centre is the mean energy of the middle 80% of its filled states, over all its element's atoms, and its marks are the means around their 10% and 90% points. Its count includes its share of the bonds, so a formally empty shell has one too.", "Energies are from the Fermi level, and states are counted down to −17 eV. A shell may have gaps between its marks, so its centre is a mean and needn't be a level. Weight in a distant band can pull a mark far out, and the centre too.", "Densities of states are of both spins, and are converged to about 5%, except beside narrow peaks and in dips. Those at the Fermi level are averaged over about 0.1 eV, so beside a steep edge they take in its tail.", "The rest of the states lies in shells that aren't named, such as most elements' outer s, or in no orbital, as between the atoms. Most metals' empty p shells aren't projected on, so their neighbours' counts and shares take in part of that weight.", "The empty d shell of Sr is projected on for the shares, and not for the counts.", "The d shell of Sr is wide enough to take in part of the neighbours' states, so its weight at the Fermi level can be too high."], "values": {"filled_shells": {"Ga 4s": {"electrons_per_atom": 1.1, "centre_eV": -6.66, "lower_mark_eV": -9.9, "upper_mark_eV": -2.6}, "Ga 4p": {"electrons_per_atom": 2.2, "centre_eV": -3.44, "lower_mark_eV": -8.3, "upper_mark_eV": -0.9}}, "states_at_the_fermi_level_per_eV_per_atom": 0.3, "mean_states_per_eV_per_atom_in_ranges_from_the_fermi_level": {"−1.5 to 0 eV": 0.32, "−0.3 to 0 eV": 0.28, "0 to 0.3 eV": 0.31, "0 to 1.5 eV": 0.32}, "shares_at_the_fermi_level_percent": {"Ga 4p": 61, "Sr 4d": 26, "Ga 4s": 11, "the rest": 3}, "states_at_the_fermi_level_per_eV_per_atom_of_its_element": {"Sr 4d": 0.53, "Ga 4s": 0.037, "Ga 4p": 0.21}}, "structure": {"cell": {"a": 4.341, "c": 7.754}, "sites": [["Sr", "1a", 0, 0, 0], ["Ga", "2h", 0.5, 0.5, 0.1639], ["Ga", "4i", 0, 0.5, 0.342]], "relaxed_in": "r²SCAN", "starting_structure": "a calculated one, made by putting other elements into a structure from the Materials Project or the Crystallography Open Database and relaxing it with the learned potential PET-OMat"}, "ground_state": {"method": "r²SCAN", "program": "our DFT code", "energy_above_hull_meV_per_atom": 43, "magnetic_order": "none"}, "notes_on_the_results": {"notes": ["Within 1.5 eV of the Fermi level the density of states, per eV and atom and averaged over about 0.1 eV, is highest (0.52) at the lower end of that range. Within 1.5 eV of the Fermi level it is lowest (0.19) at −0.50 eV.", "The remaining notes are on the crystal's structure and ground state.", "The crystal's relaxation began in space group P4/nbm with 14 atoms in the primitive cell, and ended within 0.03 Å of the higher symmetry of space group P4/mmm."]}, "run_times": {"this_property": ["Our DFT code, r²SCAN single point with density of states, 2 runs (7 atoms, 320 k-points, 2,025-point k-mesh for the density of states): 40 to 47 s each on 4 vCPUs (Intel Xeon).", "Of these, the runs added for the analysis of the shells (methods run: r²SCAN) used 2.7 vCPU-minutes.", "Of these, the runs added for the analysis of the Fermi level (methods run: r²SCAN) used 3.1 vCPU-minutes.", "A calculation may also rest on runs that weren't added for it."]}}